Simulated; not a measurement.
{"formula": "LaMnCoC2", "space_group": "I-4m2", "property": "orbital make-up of the electronic states", "method": {"name": "r²SCAN, with Löwdin's projections of the states", "program": "our DFT code", "known_error": "In our tests on 61 crystals, our DFT code and VASP agreed within 0.05 eV on a centre and 1 point on a share nine times in ten, but another choice of orbitals often changes a share by 10 to 60% of itself, and typically moves a centre by 0.1 eV, or by 0.3 for an early metal's d and 0.7 for a metal's p."}, "notes": ["Our DFT code projects the states on free atoms' orbitals, made orthogonal by Löwdin's method, and our own script averages over energy, so counts and shares are approximate.", "A shell's centre is the mean energy of the middle 80% of its filled states, over all its element's atoms, and its marks are the means around their 10% and 90% points. Its count includes its share of the bonds, so a formally empty shell has one too.", "Energies are from the Fermi level, and states are counted down to −12 eV, or −17 for La 5d and C 2p. A shell may have gaps between its marks, so its centre is a mean and needn't be a level. Weight in a distant band can pull a mark far out, and the centre too.", "Densities of states are of both spins, and are converged to about 5%, except beside narrow peaks and in dips. Those at the Fermi level are averaged over about 0.1 eV, so beside a steep edge they take in its tail.", "The rest of the states lies in shells that aren't named, such as most elements' outer s, or in no orbital, as between the atoms. Most metals' empty p shells aren't projected on, so their neighbours' counts and shares take in part of that weight.", "The d shell of La is wide enough to take in part of the neighbours' states, so its weight in the filled states and at the Fermi level can be too high.", "The f shell of La is empty in the free atom, so its count is mixed in from other states, and its weight in the filled states and at the Fermi level depends much on the projection.", "The remaining notes are on the crystal's structure and ground state.", "r²SCAN puts the magnetic metals Cr, Fe and Co too low in energy beside many of their compounds, so one that has been made can seem unstable, most of all where that element is among its competing phases.", "r²SCAN can give a metal moments that are too large, or that the real one lacks, and can choose the wrong order."], "caution": "The crystal's structure or ground state is in some doubt; see the notes after the results.", "values": {"filled_shells": {"La 5d": {"electrons_per_atom": 2.0, "centre_eV": null, "lower_mark_eV": null, "upper_mark_eV": -0.4}, "La 4f": {"electrons_per_atom": 0.2, "centre_eV": -1.99, "lower_mark_eV": -5.8, "upper_mark_eV": -0.2}, "Mn 3d": {"electrons_per_atom": 5.7, "centre_eV": -2.95, "lower_mark_eV": -6.0, "upper_mark_eV": -0.7}, "Co 3d": {"electrons_per_atom": 7.7, "centre_eV": -2.51, "lower_mark_eV": -5.1, "upper_mark_eV": -0.7}, "C 2p": {"electrons_per_atom": 3.3, "centre_eV": -4.2, "lower_mark_eV": -5.8, "upper_mark_eV": -1.8}}, "states_at_the_fermi_level_per_eV_per_atom": 0.36, "mean_states_per_eV_per_atom_in_ranges_from_the_fermi_level": {"−1.5 to 0 eV": 0.74, "−0.3 to 0 eV": 0.61, "0 to 0.3 eV": 0.41, "0 to 1.5 eV": 0.61}, "shares_at_the_fermi_level_percent": {"Co 3d": 32, "Mn 3d": 27, "La 5d": 20, "C 2p": 14, "La 4f": 4, "the rest": 4}, "states_at_the_fermi_level_per_eV_per_atom_of_its_element": {"La 5d": 0.35, "La 4f": 0.064, "Mn 3d": 0.48, "Co 3d": 0.58, "C 2p": 0.13}}, "structure": {"cell": {"a": 3.419, "c": 10.74}, "sites": [["La", "2a", 0, 0, 0], ["Mn", "2c", 0, 0.5, 0.25], ["Co", "2d", 0, 0.5, 0.75], ["C", "4e", 0, 0, 0.3406]], "relaxed_in": "r²SCAN", "starting_structure": "a guess, made by putting other elements into a known structure and scaling its cell"}, "ground_state": {"method": "r²SCAN", "program": "our DFT code", "energy_above_hull_meV_per_atom": 127, "magnetic_order": "antiferromagnetic"}, "notes_on_the_results": {"notes": ["Part of La 5d lies far down, among the s bands, which pull its lower mark down to −9.7 eV, and can pull its centre too, which comes out at −3.31 eV, so neither is given as a value.", "Within 1.5 eV of the Fermi level the density of states, per eV and atom and averaged over about 0.1 eV, is highest (1.16) at −1.45 eV. It stays above half of that from −2.08 to −0.78 eV, which reaches beyond those 1.5 eV. Within 1.5 eV of the Fermi level it is lowest (0.34) at +0.05 eV.", "The remaining notes are on the crystal's structure and ground state.", "The crystal's relaxation moved far from the starting structure."]}, "run_times": {"this_property": ["Our DFT code, r²SCAN single point with density of states (10 atoms, 400 k-points, 2,166-point k-mesh for the density of states, spin-polarised): 51 s on 16 vCPUs (AMD EPYC)."]}}